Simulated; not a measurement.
{"title": "A matched pair for the selective deposition of Mo: Mo(PhEt)₂, with AcOH as the inhibitor, on Mo(110) and on SiO₂", "precursor": "Mo(PhEt)₂ [bis(ethylbenzene)molybdenum]", "inhibitor": "AcOH [acetic acid]", "co-reactant": "H₂ [hydrogen]", "series": ["Selective deposition: each precursor, after AcOH [acetic acid], on two surfaces. The first is bare Mo(110), and the second is amorphous SiO₂ with 4.1 OH per nm²", "Selective deposition: Mo(PhEt)₂ [bis(ethylbenzene)molybdenum], after each inhibitor, on two surfaces. The first is bare Mo(110), and the second is amorphous SiO₂ with 4.1 OH per nm²"], "method": "Plane-wave PAW DFT, on periodic slabs. Learned potentials quenched any glass and proposed the poses and paths, and r²SCAN+rVV10 refined the lowest, so it gives the structures, bond lengths and charges. The other functionals' energies are single points on those structures, with hybrids only where the slab has a gap. A lower pose or path may exist, and only a few sorts of first reaction were searched. On a layer those were up to three sorts at what is left of the surface, and one attack on the inhibitor.", "known_errors": "Such calculations failed our test of whether they predict a measured selectivity. A kinetic rule, which we fixed beforehand, turned their energies into a call of growth on one surface, on the other, or with no selectivity. It was right for 22 of 50 published cases (44%), where always saying “no selectivity” is right for 25. Of the 25 selective cases it got 6 and had 3 backwards, and it called 9 of the other 25 selective. Where all the functionals agreed it was right for 19 of 38. On 24 further cases it got 11, as does that same guess. This tests the slabs, the energies and that rule together, and says nothing of any one energy's accuracy. The simpler comparisons of rates that are given here weren't tested themselves, and neither they nor the methods' agreement should be read as a forecast of whether or where a film grows. Each surface is one small, ideal patch, which is taken to stay as it is. A rate is that of the most reactive site that was found, however scarce, so a face with few such sites can seem as reactive as one with many. Steps, grain boundaries, dirt, later reactions, the precursor's decomposition in the gas and the growth of nuclei are left out, so a ratio of first steps' rates isn't a film's selectivity. This method's transition states missed our check against measurements: r²SCAN+rVV10 put 18 of 19, mostly of small molecules on silicon and metals, lower against the gas than experiments do, and was off by 0.38 eV on average (76% of their mean size, or 3.7 decades in a rate at 250 °C), and rev-vdW-DF2 by 0.30 eV (59%). A second check judged r²SCAN+rVV10's mean errors by pass marks that we fixed beforehand. Its measurements are mostly of small molecules, and its desorptions mostly of weakly bound ones, near 200 K. The 55 free-energy barriers to desorption from metals were 22% off, mostly too high, which passes, but is no better than guessing one value for all (rev-vdW-DF2 was 30% off, mostly too low, and misses). Without Au and Ag r²SCAN+rVV10's error is 32%, which would miss. The 31 on bare oxides and graphite were 18% off, which passes (rev-vdW-DF2 was 29% off, and misses). The 20 prefactors of desorption were 1.5 decades off, mostly too high, which only just passes, but is no better than guessing one value for all. The 16 free-energy barriers to a first reaction on metals were 26% off, mostly too low, which misses (rev-vdW-DF2 was 26% off, mostly too low, and misses). The 14 free-energy barriers to a layer's decomposition on metals were 51% off, mostly too high, which misses, and is no better than guessing one value for all (rev-vdW-DF2 was 50% off, and misses). The worst was four times too high, in a perfect layer that left its fragments no free site, and 3 more layers gave no value. The 10 chances that a precursor reacts at a collision were 4.2 decades off, too high in 8, which misses, and is no better than guessing one value for all (rev-vdW-DF2 was 4.0 decades off, too high in 8, and misses). About half of those references are our estimates from the dose that saturates a face, whereas the calculation is for its best site. The 12 chances that H₂ or CH₄ reacts at a collision with a metal were 1.6 decades off, too high in 12, which passes (rev-vdW-DF2 was 1.0 decades off, too high in 10, and passes). The 43 full layers' densities were 27% off, which misses. On metals the outcome was right for 42 of 43 molecules that react on heating, and 18 of 27 that leave whole, which misses. Another 5 of its slowest cases hadn't ended. No rate was checked for a precursor of Mo, Ru or Hf, on a native oxide, or for any precursor on a layer. The SiO₂ slab isn't in its lowest form. The values here count from the slab as it was prepared, unless they say otherwise.", "definitions": "Energies are electronic ones, in eV, with no zero-point term. A binding energy, a top and a reaction energy count from the surface and the molecule apart, and are negative where they lie lower. A reaction's top is its highest saddle, or what stands in for one, and its products may lie higher still. Its barrier is that top above the whole molecule's bound state, as it's given. No barrier was searched between that state and the gas or a path's start, so the desorption barrier is taken as the binding's size. A reaction's values are those of the site where its path was followed, and its product may lie lower at another. A table of the fastest reaction's rates takes each method's own fastest at each temperature. But on a layer each reaction's way in from the gas was followed too, and gives the top where it's the harder step. A layer's loss counts from the intact layer, with any co-reactant apart. It's that of one of the better-held molecules, so a weaker one may go sooner, and the last ones later. A method that has no value for it is given r²SCAN+rVV10's in the fates. Those and the uptakes are a freshly dosed layer's, before any co-reactant. A star marks what is bound to the surface, and ·H a molecule or ligand that has taken up a hydrogen.", "rates": {"about": "Rates are by transition-state theory, from each named method's energies on r²SCAN+rVV10's structures, with a value for each temperature. The spread is the range of the methods' logarithms. rev-vdW-DF2 and optB88-vdW are close kin, so their agreement shows little. Gases are ideal, with their translation, rigid rotation, symmetry number and spin. Calculated vibrations are r²SCAN+rVV10's harmonic ones, of the whole molecule and of the surface's light atoms that it engages. A small imaginary one counts as real, and any under 50 cm⁻¹ is raised to that. Estimated vibrations come from a rule of ours, which turns a gas's rigid motions into soft vibrations and is fitted to calculated ones, so their prefactors are only typical ones. On 919 calculated states, most of them outside that fit, it misses the free energy's thermal part by 12% on average (about 13-fold in a rate at 280 °C), and by far more with bulky ligands, so it's shifted to match a like calculated state where there is one. For a bulky precursor that is bonded or reacting on an insulator's layer, that shift instead comes from fits of ours to how tightly its structure is held, made on about 4,000 calculated states. With each face left out in turn, they miss those states' thermal part by 5% on average (about threefold in a rate at 250 °C). They're less sure in the most crowded states, and at a top that is no saddle. On a conductor's layer the same fits are used, and are less sure, since they were made on insulators. They're corrected there by half of their mean miss on the clean face, for that precursor or else for others. Every site is taken to cover 0.2 nm², to match the calculated one, to ignore its neighbours and to trap each molecule that strikes it while it's empty. Desorption follows from that by detailed balance. “At once” marks a constant over kT/h, about 10¹³ s⁻¹, where this theory fails and no spread is given. A reaction's rate is how fast an unreacted site is converted for good, if that were its only reaction. A product can fall back until its by-product leaves, or until a further step uses it up, which is assumed to take a second. Only the time that a site spends unreacted is counted, so a rate can exceed that step's. A reaction with no barrier, whose product lies below the bound molecule, is taken straight from the gas, with no wait as that molecule, so its rate is an upper limit. A layer's group that leaves as a molecule counts as lost only once it's in the gas. An H atom that splits off an arriving molecule on a metal is assumed not to return. The rate includes the wait for a molecule, so it can't exceed the collisions, and methods that all reach that limit may still differ on the barrier. Tunnelling, other conformers and a weakly bound molecule's free gliding are left out, so the spread isn't the whole error. These are single steps on an ideal face, and not rates of growth.", "celsius": [150, 250, 350], "pressures_Pa": {"precursor": 10, "inhibitor": 100, "co-reactant": 100}}, "surfaces": {"Mo(110)": {"is": "bare Mo(110)", "work_function_eV": {"r²SCAN+rVV10": 4.74}}, "SiO₂": {"is": "amorphous SiO₂ with 4.1 OH per nm²", "note": "This is one patch of 1.5 nm² of one glass, whose sites differ from each other and from other patches'. It has strained small rings, and hollows about 5 Å deep.", "slab's_band_edges_from_the_vacuum_eV": {"r²SCAN+rVV10": {"highest_filled": -8.15, "lowest_empty": -1.93}, "HSE06-D3(BJ)": {"highest_filled": -9.09, "lowest_empty": -1.75}}}}, "precursor_on_the_clean_surfaces": {"SiO₂": {"cell": "1.45 nm², 101 atoms before the gas, 1×1 k-points and 540 eV", "whole_molecule": {"held_by": "no bond or hydrogen bond, going by distances", "shortest_distances_Å": {"its Mo to the face's H": 2.83}, "bader_charge_of_the_bound_molecule_e": 0.12, "binding_energy_eV": {"r²SCAN+rVV10": -1.25, "rev-vdW-DF2": -1.07, "optB88-vdW": -1.46, "HSE06-D3(BJ)": -1.32, "ωB97M-V": -1.36, "spread": "0.39 eV (31%)"}, "vibrations": "calculated", "desorption": {"log10_prefactor_per_second_at_250_C": 18.4, "log10_rate_constant_per_second": {"r²SCAN+rVV10": [5.3, 7.8, 9.5], "rev-vdW-DF2": [7.4, 9.5, 10.9], "optB88-vdW": [2.8, 7.8], "HSE06-D3(BJ)": [4.4, 7.1, 8.9], "ωB97M-V": [4.0, 6.8, 8.6]}}}, "fastest_reaction_by_r²SCAN+rVV10_at_250_C": {"equation": "O–H* + Mo(PhEt)₂ → O–Mo(PhEt)(PhEt·H)*", "doubts": ["Its top is the highest structure on the lowest way through all that DFT's search calculated, and may be no true saddle.", "Some of these results are doubtful; see the notes after them."], "sort": "addition of the face's O–H to its PhEt ligand and its Mo", "lengths_at_its_top_Å": {"O–H, parting": 2.18, "H–C, forming": 1.13, "Mo–O, forming": 3.33}, "bader_charge_of_the_gas's_atoms_at_its_end_e": 0.81, "reaction_energy_eV": {"r²SCAN+rVV10": -1.13, "rev-vdW-DF2": -1.01, "optB88-vdW": -1.49, "HSE06-D3(BJ)": -1.05, "spread": "0.48 eV (42%)"}, "vibrations": "calculated", "log10_prefactor_per_second_at_250_C": 12.7, "notes_on_the_results": {"doubts": ["An approximate top stands in for its transition state, so its rate is rough. By r²SCAN+rVV10 at 250 °C its product mostly falls back, so its rate rests on the assumed further step, and would be higher if that is quicker.", "Its reaction energy is that of a lower form of the product, to which no way was calculated."]}}, "other_reactions": [{"equation": "Mo(PhEt)₂ → Mo(PhEt)* + PhEt", "doubts": ["Some of these results are doubtful; see the notes after them."], "r²SCAN+rVV10": {"reaction_energy_with_the_by_product_in_the_gas_eV": 1.58}, "notes_on_the_results": {"doubts": ["Its top is a constrained structure, and no saddle."]}}]}}, "inhibitor_on_the_clean_surfaces": {"Mo(110)": {"cell": "1.12 nm², 64 atoms before the gas, 3×3 k-points and 540 eV", "doubts": ["Some of these results are doubtful; see the notes after them."], "whole_molecule": {"held_by": "1 bond between its C and the face's Mo and 4 bonds between its O and the face's Mo", "shortest_distances_Å": {"its C to the face's Mo": 2.16, "its O to the face's Mo": 2.13}, "its_most_stretched_bond": "C–O, by 20%", "bader_charge_of_the_bound_molecule_e": -1.01, "binding_energy_eV": {"r²SCAN+rVV10": -1.94, "rev-vdW-DF2": -1.69, "optB88-vdW": -1.72, "spread": "0.25 eV (13%)"}, "vibrations": "calculated", "desorption": {"log10_prefactor_per_second_at_250_C": 18.7, "log10_rate_constant_per_second": {"r²SCAN+rVV10": [-4.0, 0.3, 3.3], "rev-vdW-DF2": [-1.0, 2.8, 5.3], "optB88-vdW": [-1.4, 2.5, 5.1], "spread": [3.0, 2.5, 2.0]}}}, "fastest_reaction_by_r²SCAN+rVV10_at_250_C": {"equation": "AcOH → C₂H₃O* + O* + H*, in which further bonds part too", "sort": "scission of its O–H bond", "lengths_at_its_top_Å": {"O–H, parting": 1.26}, "bader_charge_of_the_gas's_atoms_at_its_end_e": -2.68, "reaction_energy_eV": {"r²SCAN+rVV10": -4.46, "rev-vdW-DF2": -4.04, "optB88-vdW": -4.04, "spread": "0.42 eV (9%)"}, "vibrations": "calculated", "log10_prefactor_per_second_at_250_C": 13.1, "notes_on_the_results": {"doubts": ["Bonds other than its own changed too, and the energies include that."]}}, "other_reactions": [{"equation": "AcOH → C₂H₃O₂* + H*, by C–H scission", "doubts": ["Some of these results are doubtful; see the notes after them."], "r²SCAN+rVV10": {"reaction_energy_eV": -2.2}, "notes_on_the_results": {"doubts": ["Its reaction energy is that of a lower form of the product, to which no way was calculated."]}}], "notes_on_the_results": {"doubts": ["The bound molecule has a bond far longer than in the gas (C–O, by 20%), so it's only loosely called whole."]}}, "SiO₂": {"cell": "1.45 nm², 101 atoms before the gas, 1×1 k-points and 540 eV", "whole_molecule": {"held_by": "2 hydrogen bonds between its O and the face's H and 1 hydrogen bond between its H and the face's O", "shortest_distances_Å": {"its O to the face's H": 1.74, "its H to the face's O": 1.82}, "bader_charge_of_the_bound_molecule_e": 0.03, "binding_energy_eV": {"r²SCAN+rVV10": -1.1, "rev-vdW-DF2": -1.05, "optB88-vdW": -1.18, "HSE06-D3(BJ)": -1.12, "ωB97M-V": -1.06, "spread": "0.13 eV (12%)"}, "vibrations": "calculated", "desorption": {"log10_prefactor_per_second_at_250_C": 17.8, "log10_rate_constant_per_second": {"r²SCAN+rVV10": [5.9, 8.2, 9.7], "rev-vdW-DF2": [6.5, 8.7, 10.1], "optB88-vdW": [4.9, 7.4, 9.0], "HSE06-D3(BJ)": [5.7, 8.0, 9.6], "ωB97M-V": [6.4, 8.6, 10.0], "spread": [1.6, 1.3, 1.1]}}}, "fastest_reaction_by_r²SCAN+rVV10_at_250_C": {"equation": "OH* + AcOH → OAc* + H₂O", "sort": "condensation of its O–H with the face's O–H group", "lengths_at_its_top_Å": {"O–H, parting": 1.17, "Si–O, parting": 1.78, "H–O, forming": 1.22, "Si–O, forming": 1.84}, "reaction_energy_with_the_by_product_in_the_gas_eV": {"r²SCAN+rVV10": 0.02, "rev-vdW-DF2": 0.08, "optB88-vdW": -0.01, "HSE06-D3(BJ)": 0.03, "ωB97M-V": -0.02, "spread": "0.10 eV"}, "the_same_with_the_product_settled_to_a_lower_form_which_the_rates_do_not_use_eV": {"r²SCAN+rVV10": -0.14, "rev-vdW-DF2": -0.14, "optB88-vdW": -0.2, "HSE06-D3(BJ)": -0.17, "ωB97M-V": -0.16, "spread": "0.06 eV (43%)"}, "desorption_barrier_of_the_by_product_eV": {"r²SCAN+rVV10": 0.55, "rev-vdW-DF2": 0.53, "optB88-vdW": 0.59, "HSE06-D3(BJ)": 0.54}, "vibrations": "calculated", "log10_prefactor_per_second_at_250_C": 12.2}, "other_reactions": [{"equation": "AcOH → OAc* + H*, by O–H scission, opening one of the face's Si–O bonds", "doubts": ["Its top is the highest structure on the lowest way through all that DFT's search calculated, and may be no true saddle.", "Some of these results are doubtful; see the notes after them."], "r²SCAN+rVV10": {"reaction_energy_eV": -0.92}, "notes_on_the_results": {"doubts": ["At 250 °C its product mostly falls back.", "Its top has no imaginary vibration among the atoms that were moved, so it's very flat, or needs more of the face to move."]}}]}}, "inhibitor_layers": {"Mo(110)": {"form": "a layer of C₂H₃O and O from AcOH, held by C–Mo and O–Mo bonds (AcOH → C₂H₃O* + O* + ½ H₂)", "doubts": ["Some of these results are doubtful; see the notes after them."], "molecules_in_the_cell": 6, "molecules_per_nm2": 3.9, "height_Å": 3.7, "bonds_to_the_face_of_its_largest_fragment": {"C–Mo": {"for_each_molecule": 2.8, "mean_Å": 2.27}, "O–Mo": {"for_each_molecule": 2.7, "mean_Å": 2.21}}, "share_of_the_face_hidden_from_above": 0.85, "widest_opening_from_above_Å": 1.7, "widest_opening_with_one_missing_Å": 2.7, "energy_of_adding_the_first_eV": {"r²SCAN+rVV10": -3.98, "rev-vdW-DF2": -3.7, "optB88-vdW": -3.73, "spread": "0.28 eV (7%)"}, "loss_by_heat": {"equation": "C₂H₃O* → CH₃* + CO*", "doubts": ["An acid's layer on a metal may also decompose by C–O or C–H scission, which wasn't searched, and so may go far sooner than this.", "Some of these results are doubtful; see the notes after them."], "vibrations": "calculated and estimated", "notes_on_the_results": {"doubts": ["By r²SCAN+rVV10 at 250 °C its product mostly falls back, so its rate of crossing is an upper limit on its decomposing by this path.", "In C₂H₃O* → CH₃* + CO* nothing was followed to the gas. Its products lie where the path ended, which may be far above their lowest places. So the molecule may decompose nearly as fast as it crosses that top."]}}, "loss_by_H₂": {"equation": "C₂H₃O* + H₂ → C₂H₄O + H*", "doubts": ["Some of these results are doubtful; see the notes after them."], "note": "In r²SCAN+rVV10 its top is crossed far faster than this, and the rate is set by the escape of what leaves.", "vibrations": "calculated", "notes_on_the_results": {"doubts": ["The layer is crowded, in that its weakest molecule gains 1.1 eV less than a lone one in r²SCAN+rVV10. Any one molecule's loss can relieve that, so a fast loss may only thin the layer."]}}, "notes_on_the_results": {"doubts": ["A lone molecule's first product reacted further as DFT relaxed it, and the layer is of what it became. In a crowded layer that might not happen."]}}, "SiO₂": {"form": "a layer of C₂H₃O₂ from AcOH, held by O–Si bonds, in place of some of the face's OH (AcOH + OH* → C₂H₃O₂* + H₂O)", "molecules_in_the_cell": 5, "height_Å": 2.2, "bonds_to_the_face": {"O–Si": {"for_each_molecule": 1.0, "mean_Å": 1.65}}, "hydrogen_bonds": {"the face's O–H to its O": {"for_each_molecule": 0.2, "mean_Å": 1.73}}, "share_of_the_face_hidden_from_above": 0.6, "widest_opening_from_above_Å": 4.5, "widest_opening_with_one_missing_Å": 7.0, "face's_protons_left_in_the_cell": {"O–H": 1}, "energy_of_adding_the_first_eV": {"r²SCAN+rVV10": -0.14, "rev-vdW-DF2": -0.14, "optB88-vdW": -0.2, "HSE06-D3(BJ)": -0.17, "ωB97M-V": -0.16, "spread": "0.06 eV (43%)"}, "loss_by_heat": {"equation": "C₂H₃O₂* + H* → AcOH", "doubts": ["Some of these results are doubtful; see the notes after them."], "reaction_energy_with_the_by_product_in_the_gas_eV": {"r²SCAN+rVV10": 1.58, "rev-vdW-DF2": 1.35, "optB88-vdW": 1.54, "HSE06-D3(BJ)": 1.57, "ωB97M-V": 1.6, "spread": "0.25 eV (16%)"}, "vibrations": "calculated", "notes_on_the_results": {"doubts": ["The step C₂H₃O₂* + H* → AcOH uses up a cell's 1 remaining acidic H, so by itself it can take at most 1 of its 5 molecules, and only thins the layer.", "The layer is crowded, in that its weakest molecule gains 0.3 eV less than a lone one in r²SCAN+rVV10. Any one molecule's loss can relieve that, so a fast loss may only thin the layer."]}}, "loss_by_H₂": {"equation": "C₂H₃O₂* + H₂ → AcOH + H*", "doubts": ["Some of these results are doubtful; see the notes after them."], "vibrations": "calculated", "notes_on_the_results": {"doubts": ["The layer is crowded, in that its weakest molecule gains 0.3 eV less than a lone one in r²SCAN+rVV10. Any one molecule's loss can relieve that, so a fast loss may only thin the layer."]}}}}, "precursor_on_a_full_layer": {"Mo(110)": {"note": "These take the layer as given, though r²SCAN+rVV10 doesn't show it to stay at 250 or 350 °C.", "cell": "1.54 nm², with 130 atoms in the slab and its layer, 2×2 k-points and a cutoff of 540 eV", "not_searched": ["No further reaction was searched, since in the learned potential the precursor reacts freely with the face itself."], "whole_molecule": {"held_by": "no bond or hydrogen bond, going by distances", "shortest_distances_Å": {"its H to an inhibitor's O": 2.37}, "height_of_its_Mo_above_the_undisturbed_layer's_highest_heavy_atom_Å": 2.9, "bader_charge_of_the_bound_molecule_e": 0.38, "binding_energy_eV": {"r²SCAN+rVV10": -1.27, "rev-vdW-DF2": -1.1, "optB88-vdW": -1.47, "spread": "0.37 eV (29%)"}, "vibrations": "estimated", "desorption": {"log10_prefactor_per_second_at_250_C": 18.4, "log10_rate_constant_per_second": {"r²SCAN+rVV10": [4.6, 7.3, 9.0], "rev-vdW-DF2": [6.7, 9.0, 10.5], "optB88-vdW": [2.3, 5.4, 7.5], "spread": [4.4, 3.6, 3.0]}}}, "fastest_reaction_by_r²SCAN+rVV10_at_250_C": {"equation": "Mo(PhEt)₂ → C₁₆H₁₉Mo* + H*, by C–H scission", "doubts": ["Some of these results are doubtful; see the notes after them."], "sort": "scission of one of its C–H bonds", "lengths_at_its_top_Å": {"C–H, parting": 1.67}, "reaction_energy_eV": {"r²SCAN+rVV10": 0.6, "rev-vdW-DF2": 1.06, "optB88-vdW": 0.71, "spread": "0.46 eV (77%)"}, "vibrations": "estimated", "log10_prefactor_per_second_at_250_C": 13.0, "notes_on_the_results": {"doubts": ["By r²SCAN+rVV10 at 250 °C its H could return within a second, so its rate holds only if that H is carried off."]}}}, "SiO₂": {"note": "These take the layer as given, though r²SCAN+rVV10 doesn't show it to stay at 150 or 250 or 350 °C.", "cell": "1.45 nm², with 126 atoms in the slab and its layer, 1×1 k-points and a cutoff of 540 eV", "not_searched": ["The clean face's reaction Mo(PhEt)₂ → Mo(PhEt)* + PhEt wasn't searched here."], "whole_molecule": {"held_by": "no bond or hydrogen bond, going by distances", "shortest_distances_Å": {"its H to an inhibitor's C": 2.63}, "height_of_its_Mo_above_the_undisturbed_layer's_highest_heavy_atom_Å": 0.3, "bader_charge_of_the_bound_molecule_e": 0.04, "binding_energy_eV": {"r²SCAN+rVV10": -0.7, "rev-vdW-DF2": -0.56, "optB88-vdW": -0.98, "HSE06-D3(BJ)": -0.74, "spread": "0.42 eV (60%)"}, "vibrations": "estimated", "desorption": {"log10_prefactor_per_second_at_250_C": 18.4, "log10_rate_constant_per_second": {"r²SCAN+rVV10": [11.4, 12.7, "at once"], "rev-vdW-DF2": ["at once", "at once", "at once"], "optB88-vdW": [8.1, 10.1, 11.4], "HSE06-D3(BJ)": [11.0, 12.4, "at once"]}}}, "other_reactions": [{"equation": "O–H* + Mo(PhEt)₂ → O–Mo(PhEt)(PhEt·H)*", "r²SCAN+rVV10": {"reaction_energy_eV": 1.2}, "notes_on_the_results": {"doubts": ["At 250 °C its product mostly falls back."]}}]}}, "precursor_on_a_layer_with_one_molecule_missing": {"Mo(110)": {"note": "These take the layer as given, though r²SCAN+rVV10 doesn't show it to stay at 250 or 350 °C.", "cell": "1.54 nm², with 123 atoms in the slab and its layer, 2×2 k-points and a cutoff of 540 eV", "doubts": ["Some of these results are doubtful; see the notes after them."], "not_searched": ["No further reaction was searched, since in the learned potential the precursor reacts freely with the face itself."], "whole_molecule": {"held_by": "the charge that it has traded with the surface, with no bond or hydrogen bond, going by distances", "shortest_distances_Å": {"its H to an inhibitor's O": 2.16}, "height_of_its_Mo_above_the_undisturbed_layer's_highest_heavy_atom_Å": 2.0, "bader_charge_of_the_bound_molecule_e": 0.44, "binding_energy_eV": {"r²SCAN+rVV10": -1.68, "rev-vdW-DF2": -1.49, "optB88-vdW": -1.86, "spread": "0.37 eV (22%)"}, "vibrations": "estimated", "desorption": {"log10_prefactor_per_second_at_250_C": 18.4, "log10_rate_constant_per_second": {"rev-vdW-DF2": [2.0, 5.2, 7.3], "optB88-vdW": [-2.4, 1.6, 4.3]}}}, "fastest_reaction_by_r²SCAN+rVV10_at_250_C": {"equation": "Mo(PhEt)₂ → C₁₆H₁₉Mo* + H*, by C–H scission", "doubts": ["Some of these results are doubtful; see the notes after them."], "sort": "scission of one of its C–H bonds", "lengths_at_its_top_Å": {"C–H, parting": 1.52}, "reaction_energy_eV": {"r²SCAN+rVV10": -1.94, "rev-vdW-DF2": -1.53, "optB88-vdW": -1.92, "spread": "0.41 eV (21%)"}, "vibrations": "estimated", "log10_prefactor_per_second_at_250_C": 13.4, "notes_on_the_results": {"doubts": ["Its saddle wasn't followed down to the reactants and the products.", "The search moved inhibitors by up to 1.9 Å across the face, and the energies include that. No barrier to those moves was calculated, so the layer may block more than this shows."]}}, "other_reactions": [{"equation": "Mo(PhEt)₂ → its products* (Mo–C parted)", "doubts": ["Some of these results are doubtful; see the notes after them."], "r²SCAN+rVV10": {"reaction_energy_eV": -2.0}, "notes_on_the_results": {"doubts": ["No barrier was found.", "That nothing hinders its way from the gas is the learned potential's finding alone."]}}], "notes_on_the_results": {"doubts": ["The bound precursor is partly or wholly an ion, with no bond to the face or the layer. Such ions repel, so this binding holds only for about one to a cell, and doesn't show that they would fill the sites. No hybrid checked that transfer of charge, which semilocal functionals tend to overstate."]}}, "SiO₂": {"note": "These take the layer as given, though r²SCAN+rVV10 doesn't show it to stay at 150 or 250 or 350 °C.", "cell": "1.45 nm², with 121 atoms in the slab and its layer, 1×1 k-points and a cutoff of 540 eV", "not_searched": ["The clean face's reaction Mo(PhEt)₂ → Mo(PhEt)* + PhEt wasn't searched here."], "whole_molecule": {"held_by": "no bond or hydrogen bond, going by distances", "shortest_distances_Å": {"its H to the face's O": 2.43}, "height_of_its_Mo_above_the_undisturbed_layer's_highest_heavy_atom_Å": 0.3, "bader_charge_of_the_bound_molecule_e": 0.03, "binding_energy_eV": {"r²SCAN+rVV10": -0.67, "rev-vdW-DF2": -0.57, "optB88-vdW": -0.95, "HSE06-D3(BJ)": -0.72, "spread": "0.38 eV (57%)"}, "vibrations": "estimated", "desorption": {"log10_rate_constant_per_second": {"r²SCAN+rVV10": [11.7, "at once", "at once"], "rev-vdW-DF2": ["at once", "at once", "at once"], "optB88-vdW": [8.4, 10.4, 11.6], "HSE06-D3(BJ)": [11.2, 12.6, "at once"]}}}, "other_reactions": [{"equation": "O–H* + Mo(PhEt)₂ → O–Mo(PhEt)(PhEt·H)*", "doubts": ["Some of these results are doubtful; see the notes after them."], "r²SCAN+rVV10": {"reaction_energy_eV": 0.68}, "notes_on_the_results": {"doubts": ["At 250 °C its product mostly falls back.", "Its saddle wasn't followed down to the reactants and the products."]}}]}}}